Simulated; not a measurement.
{"formula": "ErFe4Al9Si6", "space_group": "P4_2/nmc", "property": "band gap", "method": {"name": "HSE06, without phonons or spin–orbit coupling", "program": "our DFT code", "known_error": "In our tests HSE06 closed several narrow gaps, of up to 0.3 eV, and an optical one of 0.75 eV. A zero can also be false where the real crystal has a lower symmetry."}, "notes": ["The remaining notes are on the crystal's structure and ground state.", "Er is calculated as trivalent, with its 4f electrons held in the core, so their moment and levels are left out. Its PAW file is pslibrary's, regenerated with an added f projector that was set by agreement with VASP."], "caution": "The crystal's structure or ground state is in some doubt; see the notes after the results.", "values": {"band_gap_eV": 0.0}, "structure": {"origin_choice": 2, "cell": {"a": 8.584, "c": 15.049}, "sites": [["Er", "4d", 0.25, 0.25, 0.1639], ["Fe", "8f", 0.0052, 0.9948, 0.25], ["Fe", "8g", 0.25, 0.0282, 0.4999], ["Al", "4c", 0.75, 0.25, 0.5242], ["Al", "8g", 0.25, 0.068, 0.3394], ["Al", "8g", 0.25, 0.5935, 0.6475], ["Al", "16h", 0.0044, 0.5473, 0.4191], ["Si", "8g", 0.25, 0.0111, 0.8115], ["Si", "8g", 0.25, 0.1127, 0.9704], ["Si", "8g", 0.25, 0.5924, 0.1942]], "relaxed_in": "r²SCAN", "starting_structure": "a measured one from the Crystallography Open Database"}, "ground_state": {"method": "r²SCAN", "program": "our DFT code", "energy_above_hull_meV_per_atom": 0, "band_gap_eV": 0.0, "magnetic_order_without_4f_moments": "none"}, "notes_on_the_results": {"notes": ["The bands touch, cross or nearly do, so any gap is under 0.05 eV.", "The band edges aren't followed once the gap has closed, so how far the bands overlap or have crossed is unknown.", "The remaining notes are on the crystal's structure and ground state.", "The ground state's bands, in r²SCAN, touch or overlap only slightly, and that functional can close a real gap."]}, "run_times": {"this_property": ["Our DFT code, HSE06 single point with band energies (80 atoms, 8 k-points, bands at 5 k-points): 15 min on 32 vCPUs (Intel Xeon)."]}}